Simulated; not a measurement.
{"formula": "CaCu3Mn3RuO12", "space_group": "R-3", "property": "Mössbauer parameters", "of": {"nucleus": "99Ru"}, "method": {"name": "r²SCAN", "program": "dft", "known_error": "In our tests its isomer shifts missed 11 measured ones by 0.06 mm/s on average, of a range of 1.9."}, "notes": ["The parameters are for atoms at rest. Velocities are for the γ ray of 89.4 keV. They are calculated without the U, on the structure and in the magnetic order that r²SCAN+U gave. The coupling is eQVzz, for the excited level's tabulated quadrupole moment Q of +231 mb (Stone, IAEA, INDC(NDS)-0833, 2021).", "The hyperfine field rests on the calculated magnetic order, leaves out its orbital and dipolar parts, which can be as large, and isn't given as a value. In our tests on two oxides, with parallel spins, it was 0.9 and 2.9 times the measured one.", "The isomer shift is against Ru metal, from the density at the nucleus by a straight line that is fitted to the measured shifts of 11 sites. Four of those are complex ions, which we calculated in salts of our own choice. We haven't compared this nucleus's calculated couplings with measured ones.", "The gradients are those of the magnetic state, whose order, uneven filling of the orbitals or slight distortion can give a site a gradient or an asymmetry that the structure's symmetry forbids.", "The gradient at Ru depends on how its open d shell is filled, which spin–orbit coupling, left out here, can change. In our tests on four salts of Fe with nearly degenerate d orbitals, the splittings were mostly 1.6 to 3 times too large.", "The remaining notes are on the crystal's structure and ground state.", "r²SCAN+U can choose the wrong magnetic order, or give one to a crystal that really has none."], "caution": "The crystal's structure or ground state is in some doubt; see the notes after the results.", "structure": {"cell": {"a": 10.331, "c": 6.317}, "sites": [["Ca", "3a", 0, 0, 0], ["Cu", "9e", 0.5, 0, 0], ["Mn", "9d", 0.5, 0, 0.5], ["Ru", "3b", 0, 0, 0.5], ["O", "18f", 0.0189, 0.1617, 0.6801], ["O", "18f", 0.0412, 0.2622, 0.082]], "relaxed_in": "r²SCAN+U (U = 3 eV on Cu and 1.7 eV on Mn)", "starting_structure": "a calculated one from the Materials Project"}, "values": {"sites": {"Ru": {"isomer_shift_mm_per_s": -0.12, "quadrupole_coupling_mm_per_s": 0.19, "Vzz_1e21_V_per_m2": 2.45, "asymmetry": 0, "Vzz_axis": "along c", "contact_hyperfine_field_T": null}}}, "ground_state": {"method": "r²SCAN+U", "program": "dft", "energy_above_hull_meV_per_atom": 15, "magnetic_order": "ferrimagnetic"}, "notes_on_the_results": {"notes": ["At Ru the calculation gives a contact hyperfine field of −34.0 T, counted as positive along the crystal's net spin moment.", "By Löwdin's projections, Ru's d orbitals hold 6.13 electrons, and dxy + dx²−y² − (dxz + dyz)/2 − dz² is +0.11, with z along the axis of Vzz. These counts move charge from anions to cations, so they compare only between sites with like neighbours, and to about 0.03 electron. A positive imbalance makes Vzz more positive, but uneven p orbitals, which aren't counted, often outweigh it.", "The remaining notes are on the crystal's structure and ground state.", "The electrons with a U may settle in several states, and this is the lowest that a search found in this cell.", "The crystal comes out as a metal with its U, which suits insulators: a U favours moments, and an order of charges or orbitals that would open a gap can be missed.", "The ground state leaves out spin–orbit coupling, which is strong on Ru, and can change or remove the moments, and with them the order and any gap."]}, "run_times": {"this_property": ["r²SCAN single point (20 atoms, 4×4×4 k-mesh, spin-polarised): 34 s on 4 vCPUs (AMD EPYC).", "r²SCAN single point, 2 runs (20 atoms, 8×8×8 k-mesh, spin-polarised): 62 to 69 s each on 16 vCPUs (AMD EPYC).", "r²SCAN single point with electric field gradients, 2 runs (20 atoms, spin-polarised): 68 s (8×8×8 k-mesh) and 91 s (10×10×10 k-mesh) on 16 vCPUs (AMD EPYC).", "Together these used 80 vCPU-minutes."]}}